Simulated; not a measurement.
{"material": "rock-salt MgO with 4 Sc for Mg and 2 Mg vacancies in 16 formula units, in the lowest arrangement found, stress-free", "wanted": "its permittivity, soft modes and gap, as a capacitor's dielectric", "series": ["rock-salt MgO with 4 M for Mg and 2 Mg vacancies in 16 formula units, in the lowest arrangement found, stress-free: M changes", "rock-salt MgO with n times 2 Sc for Mg and 1 Mg vacancy, in the lowest arrangement found, stress-free: the share changes"], "method": "Plane-wave PAW DFT in VASP 6.6.1 (a patched build, r10), at 0 K and without spin, in a neutral periodic cell, Mg₁₀Sc₄O₁₆. It has a cutoff of 600 eV, mostly the GW potentials, a correction for Pulay stress, and 16 k-points, moved a quarter of a step off Γ. The learned potential PET-MAD relaxed all 218 distinct arrangements of the added and missing atoms. It then searched for distortions from 222 shaken starts, and PBEsol relaxed its lowest 6 minima and went on from the lowest. The arrangements had two searches, of which the second and longer favoured symmetric ones, and replaced the first only if PBEsol put it 3 meV per formula unit lower. As the cell repeats, its added Sc atoms form endless rows of sites under 4 Å apart. Each functional relaxed the atoms and the lattice itself, and went on downhill wherever a vibration at Γ was unstable, alone or with a strain, whose stiffness was taken from the learned potential. So only distortions with this cell's period were tried. Force constants are by central differences: along all 87 directions in PBEsol, and along the soft and polar ones (7 in r²SCAN+rVV10 and 7 in the LDA) in the others, with PBEsol's between the rest. Optical permittivities and Born charges are by perturbation theory, which VASP doesn't have for meta-GGAs. So each permittivity that is labelled r²SCAN+rVV10 has that functional's structure and forces, but PBEsol's optical part and Born charges on that structure. For fields of 1 MV/cm, the atoms are relaxed at fixed strain under the field's forces on their zero-field Born charges, with the symmetry that the field leaves. Gaps are on a finer mesh through Γ. A hybrid's is for the r²SCAN+rVV10 structure, as PBEsol's gap there plus the hybrid's change from it on a coarse mesh. The dielectric-dependent hybrid is PBE0 with its share of exact exchange set to 1 over PBEsol's mean optical permittivity there.", "definitions": "Permittivities are relative and at fixed strain, for one domain with classical ions at 0 K, and have no part from moving walls, hopping defects or carriers. a, b and c are the conventional axes of the ideal rock-salt structure, as this cell deforms them. Where it shears them, values along a, b and c are along the three perpendicular directions that lie nearest to them. A mean is a third of the trace. A numerical range is for every force constant being 0.1 eV/Å² stiffer or softer, and a permittivity is given as over a value where a direction that carries a dipole is too flat to resolve. The permittivity between two fields is the change in electric displacement over the change in field, each applied to the relaxed cell. An axis's soft mode is the lowest transverse vibration that gives at least a tenth of the ions' permittivity along it, or else the one that gives most. Where several give about a tenth, a slight change in the forces can change which that is. A negative frequency is an imaginary one. A polar distortion is one that allows a polarisation which the ions on their ideal sites wouldn't, and may be only a dopant's off-centring. Shifts are from the nearest ideal sites, less the anions' mean shift. Their polarisation has no part from the electrons, and includes that of the atoms that move around a dopant or vacancy, which isn't ferroelectricity. Space groups hold within 0.012 Å, and coordinations are Hoppe's effective ones. A cell's framework is the bonds of the cations on Mg's sites, up to 1.3 times each one's mean length. The cell counts as its phase while it keeps most of the ideal framework's bonds, gains few others, and keeps roughly its shape, so it may be tilted, distorted, or rebuilt around a dopant.", "known_errors": ["Against measurements, where the first method is judged by marks that were set beforehand. In these checks alone, a cell with any polar distortion counts as having a 1/ε of 0, since none of the measured crystals is ferroelectric.", "1/ε of rock-salt oxides at room temperature, in r²SCAN+rVV10, PBEsol and the LDA: 4 values are off by a mean 20%, 32% and 29%, or with signs −18%, −32% and −27% (mark 20%). That passes.", "1/ε between undoped oxides or their axes, in r²SCAN+rVV10, PBEsol and the LDA: 20 changes are off by 23%, 24% and 26% of their mean size (mark 50%); the sign is right in 20, 20 and 20 of 20 (mark 80%). That passes. Scored again afterwards, with each polar cell's own permittivity: 20 changes are off by 24%, 26% and 26% of their mean size; the sign is right in 20, 19 and 20 of 20.", "1/ε with doping or alloying, in rutile, perovskites and MgO, where Al in rutile has only a sign, in r²SCAN+rVV10, PBEsol and the LDA: 7 changes are off by 132%, 122% and 136% of their mean size (mark 50%); the sign is right in 8, 5 and 7 of 10 (mark 80%). That misses. Scored again afterwards, with each polar cell's own permittivity: 7 changes are off by 62%, 72% and 63% of their mean size; the sign is right in 8, 6 and 7 of 10.", "The permittivity in a field has no check against measurements for such oxides.", "Undoped oxides' soft modes at room temperature, in r²SCAN+rVV10, PBEsol and the LDA: 11 values are off by a mean 17%, 27% and 15%, or with signs −14%, −27% and −9% (mark 15%). That misses.", "Undoped oxides' lattice constants at room temperature, in r²SCAN+rVV10, PBEsol and the LDA: 12 values are off by a mean 0.2%, 0.3% and 1.2%, or with signs −0.2%, −0.3% and −1.2% (mark 0.5%). That passes.", "Undoped oxides' optical permittivity, which for the first method is PBEsol's on its structure, in r²SCAN+rVV10, PBEsol and the LDA: 7 values are off by a mean 15%, 16% and 15%, or with signs 15%, 16% and 15% (mark 10%). That misses.", "Undoped oxides' gaps, mostly optical ones, in HSE06, the dielectric-dependent hybrid, r²SCAN+rVV10, PBEsol and the LDA: 18 values are off by a mean 8%, 6%, 29%, 42% and 40%, or with signs −2.6%, 3.0%, −29%, −42% and −40% (mark 10%); 11 changes are off by 38%, 20%, 38%, 48% and 43% of their mean size (mark 50%); the sign is right in 10, 11, 10, 9 and 10 of 11 (mark 80%). That passes.", "Measured films of about Mg₁₃Be₃O₁₆ have a permittivity of 18 (Lee and others), nearly twice MgO's, which this method misses: r²SCAN+rVV10 gives about 9.6, against MgO's 9.5.", "A finer k-mesh moved a soft mode's force constant by up to 0.1 eV/Å² in rutile, anatase and SrTiO₃, which is about 3% of a permittivity of 100, and 30% of one of 1,000. Equivalent axes can differ by as much. Four cases were repeated whole on finer meshes, which moved their gaps by under 1%.", "In the first 63 repeats in Quantum ESPRESSO, with other potentials, PBEsol's 1/ε differed by a median 3%. Soft crystals differed more: KTaO₃'s permittivity was about 330 here and 2,500 there, and BaO's 109 and 75.", "A doped cell is one arrangement, and not an average over them. So the arrangement, and the cell's shape, can decide the sign of a change, and of a trend with the share.", "The learned potential slightly favours polar forms. Of the first 135 cells that were searched again from another seed, two ended lower, by 1 and 4 meV per formula unit. "], "static_permittivity_along_a_b_c": {"r²SCAN+rVV10": [13.0, 13.0, 13.0], "PBEsol": [13.9, 13.9, 13.9], "LDA": [13.0, 13.0, 13.0]}, "mean_static_permittivity": {"r²SCAN+rVV10": 13.0, "PBEsol": 13.9, "LDA": 13.0}, "principal_static_permittivities": {"r²SCAN+rVV10": [11.7, 12.3, 15.0], "PBEsol": [12.4, 13.1, 16.2], "LDA": [11.6, 12.3, 15.1]}, "optical_permittivity_along_a_b_c": {"PBEsol on the r²SCAN+rVV10 structure": [3.67, 3.68, 3.67], "PBEsol": [3.67, 3.68, 3.67], "LDA": [3.64, 3.66, 3.64]}, "along c (the most polarisable axis in PBEsol)": {"static_permittivity's_numerical_range": {"r²SCAN+rVV10": [12.9, 13.1], "PBEsol": [13.8, 14.1], "LDA": [12.9, 13.1]}, "permittivity_between_fields_of_±1_MV_per_cm": {"r²SCAN+rVV10": 13.0, "PBEsol": 13.9, "LDA": 13.0}, "polarisation_gained_in_each_field_uC_per_cm2": {"r²SCAN+rVV10": [1.06, 1.06], "PBEsol": [1.15, 1.15], "LDA": [1.06, 1.06]}, "energy_stored_in_each_field_J_per_cm3": {"r²SCAN+rVV10": [0.53, 0.53], "PBEsol": [0.57, 0.57], "LDA": [0.53, 0.53]}}, "soft_mode_along_a_b_c_per_cm": {"r²SCAN+rVV10": [377, 214, 377], "PBEsol": [322, 203, 322], "LDA": [364, 216, 364]}, "its_share_of_the_ions'_permittivity": {"r²SCAN+rVV10": [0.12, 0.17, 0.12], "PBEsol": [0.1, 0.19, 0.1], "LDA": [0.16, 0.17, 0.16]}, "the_cell's_lowest_and_highest_optical_vibration_per_cm": {"PBEsol": [174, 663]}, "gap_eV": {"r²SCAN+rVV10": 4.93, "PBEsol": 4.37, "LDA": 4.35, "HSE06": 6.26, "dielectric-dependent hybrid": 7.26}, "dielectric-dependent_hybrid's_share_of_exact_exchange": 0.272, "space_group": {"r²SCAN+rVV10": "C2/m", "PBEsol": "C2/m", "LDA": "C2/m"}, "a_b_c_A": {"r²SCAN+rVV10": [4.256, 4.259, 4.256], "PBEsol": [4.269, 4.272, 4.269], "LDA": [4.222, 4.225, 4.222]}, "angles_deg": {"r²SCAN+rVV10": [89.6, 89.6, 89.6], "PBEsol": [89.7, 89.7, 89.7], "LDA": [89.6, 89.7, 89.6]}, "volume_per_formula_unit_A3": {"r²SCAN+rVV10": 19.28, "PBEsol": 19.46, "LDA": 18.82}, "mean_polar_shift_of_Mg_along_a_b_c_A": {"r²SCAN+rVV10": [0.0, 0.0, 0.0], "PBEsol": [0.0, 0.0, 0.0], "LDA": [0.0, 0.0, 0.0]}, "what_explains_them_in_r²SCAN+rVV10": {"by_element": {"Sc": {"mean_bond_A": 2.095, "shortest_bond_A": 1.951, "coordination": 5.6, "largest_shift_A": 0.25, "mean_PBEsol_born_charge_along_a_b_c_e": [3.47, 3.53, 3.47]}, "Mg": {"mean_bond_A": 2.102, "shortest_bond_A": 1.975, "coordination": 5.8, "largest_shift_A": 0.11, "mean_PBEsol_born_charge_along_a_b_c_e": [2.06, 2.05, 2.06]}, "O": {"largest_shift_A": 0.23, "mean_PBEsol_born_charge_along_a_b_c_e": [-2.15, -2.17, -2.15]}}, "framework's_bonds": {"ideal": 84, "lost": 0, "new": 0}, "valence_edge": {"over_the_mean_potential_at_the_oxygen_cores_eV": 121.51, "elements'_shares": {"O": 0.97}}, "conduction_edge": {"over_the_mean_potential_at_the_oxygen_cores_eV": 126.44, "elements'_shares": {"Sc": 0.86, "O": 0.12}}}, "changes": {"from": "rock-salt MgO, stress-free", "1000 over the mean static permittivity": {"r²SCAN+rVV10": -28.7, "PBEsol": -27.3, "LDA": -29.3, "methods_agree_on_the_sign": "yes"}, "the permittivity between fields of ±1 MV/cm along the most polarisable axis": {"r²SCAN+rVV10": 3.53, "PBEsol": 3.8, "LDA": 3.6, "methods_agree_on_the_sign": "yes"}, "the gap, in eV": {"r²SCAN+rVV10": -0.82, "PBEsol": -0.28, "LDA": -0.69, "HSE06": -0.4, "dielectric-dependent hybrid": -0.85, "methods_agree_on_the_sign": "yes"}}, "r²SCAN+rVV10_structure": {"cell_A": [[4.287, 4.291, 4.287], [4.256, 4.259, -4.224], [-4.255, 4.228, -4.255]], "fractional_positions": {"Sc": "0.2314 0.0000 0.7139; 0.0186 0.0000 0.0361; 0.4901 0.2698 0.7401; 0.7599 0.7302 0.0099", "Mg": "0.2486 0.2550 0.0045; 0.0014 0.7450 0.7455; 0.9986 0.5052 0.4994; 0.2514 0.4948 0.2506; 0.4891 0.0000 0.4851; 0.7609 0.0000 0.2649; 0.7465 0.2550 0.4905; 0.7463 0.5052 0.7454; 0.5035 0.7450 0.2595; 0.5037 0.4948 0.0046", "O": "0.9787 0.0000 0.5159; 0.0012 0.2475 0.7512; 0.9994 0.5158 0.9842; 0.5024 0.0000 0.9940; 0.2713 0.0000 0.2341; 0.5152 0.4842 0.5000; 0.9918 0.7487 0.2426; 0.2506 0.4842 0.7658; 0.2582 0.2513 0.5074; 0.4995 0.2510 0.2495; 0.7476 0.0000 0.7560; 0.5095 0.7487 0.7587; 0.2488 0.7525 0.9988; 0.7348 0.5158 0.2500; 0.7405 0.2513 0.9913; 0.7505 0.7490 0.5005"}}, "run_times": ["a search with the learned potential PET-MAD (30 atoms): 83 s on 16 vCPUs (Intel Xeon).", "a search with the learned potential PET-MAD (30 atoms): 121 s on 32 vCPUs (Intel Xeon).", "PBEsol relaxation in VASP, 7 runs (30 atoms): 125 to 180 s each on 32 vCPUs (AMD EPYC, Intel Xeon).", "PBEsol forces on displaced atoms in VASP, 4 runs (30 atoms): 502 to 647 s each on 32 vCPUs (AMD EPYC, Intel Xeon).", "r²SCAN+rVV10 relaxation in VASP (30 atoms): 604 s on 32 vCPUs (AMD EPYC).", "PBEsol permittivity and Born charges by perturbation theory in VASP, 2 runs (30 atoms): 479 to 673 s each on 32 vCPUs (AMD EPYC, Intel Xeon).", "r²SCAN+rVV10 forces on displaced atoms in VASP, 4 runs (30 atoms): 443 to 741 s each on 32 vCPUs (AMD EPYC, Intel Xeon).", "r²SCAN+rVV10 relaxation under constant forces in VASP (30 atoms): 642 s on 32 vCPUs (AMD EPYC).", "r²SCAN+rVV10 levels on a fine mesh in VASP (30 atoms): 216 s on 32 vCPUs (Intel Xeon).", "PBEsol relaxation under constant forces in VASP (30 atoms): 106 s on 32 vCPUs (Intel Xeon).", "PBEsol levels on a fine mesh in VASP, 2 runs (30 atoms): 161 to 164 s each on 32 vCPUs (AMD EPYC).", "LDA relaxation in VASP (30 atoms): 152 s on 32 vCPUs (AMD EPYC).", "LDA forces on displaced atoms in VASP, 3 runs (30 atoms): 84 to 463 s each on 32 vCPUs (AMD EPYC, Intel Xeon).", "LDA permittivity and Born charges by perturbation theory in VASP (30 atoms): 564 s on 32 vCPUs (AMD EPYC).", "LDA relaxation under constant forces in VASP (30 atoms): 86 s on 32 vCPUs (Intel Xeon).", "LDA levels on a fine mesh in VASP (30 atoms): 113 s on 32 vCPUs (AMD EPYC).", "HSE06 single point in VASP (30 atoms): 1,016 s on 32 vCPUs (AMD EPYC).", "dielectric-dependent hybrid single point in VASP (30 atoms): 747 s on 32 vCPUs (AMD EPYC)."]}